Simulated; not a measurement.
{"formula": "TiS2", "space_group": "P6_3/mmc", "property": "electronic permittivity and Born charges", "method": {"name": "HSE06 perturbation theory, with the ions held, on the structure from r²SCAN+rVV10", "program": "dft", "known_error": "In our tests of HSE06 on 19 crystals without moments, the electronic permittivity was typically 2% from the measured one, and at worst 35% too low."}, "notes": ["The indices and the reflectance, at normal incidence, hold well below the gap and above the vibrations, and the polarisability is by Clausius and Mossotti's relation. A single permittivity is a mean over directions, and the single index and the reflectance follow from the mean electronic permittivity. The principal indices are listed lowest first, and the birefringence is their spread.", "Tensors have x along a and y in the plane of a and b, and a Born tensor is that of the atom at its site's listed position, with a row for each direction of the field."], "caution": "Some of these results are doubtful; see the notes after them.", "structure": {"cell": {"a": 3.411, "c": 12.595}, "sites": [["Ti", "2a", 0, 0, 0], ["S", "4f", "1/3", "2/3", 0.1115]], "relaxed_in": "r²SCAN+rVV10", "starting_structure": "a calculated one from the Alexandria database"}, "values": {"electronic_permittivity": 10.5, "refractive_index": 3.24, "principal_refractive_indices": [2.194, 3.656, 3.656], "birefringence": 1.462, "reflectance_below_the_gap": 0.279, "electronic_polarisability_Å3_per_formula_unit": 11.5, "electronic_permittivity_tensor": [[13.4, 0, 0], [0, 13.4, 0], [0, 0, 4.81]], "born_charges_e": [{"site": "Ti", "mean": 5.54, "tensor": [[7.55, 0, 0], [0, 7.55, 0], [0, 0, 1.53]]}, {"site": "S", "mean": -2.77, "tensor": [[-3.77, 0, 0], [0, -3.77, 0], [0, 0, -0.76]]}]}, "measured": ["Measured on TiS2 (P-3m1): electronic permittivity 13.7 (in the basal plane, infrared reflectivity).", "Measured on TiS2 (P-3m1): refractive index 3.79 (at 589 nm, only one index listed)."], "ground_state": {"method": "r²SCAN+rVV10", "program": "dft", "energy_above_hull_meV_per_atom": 27, "magnetic_order": "none"}, "notes_on_the_results": {"notes": ["Where the gap without exact exchange is narrow or closed, as it is here, HSE06's electronic permittivity can be far off.", "The structure's stability wasn't tested in HSE06. In r²SCAN+rVV10 a vibration at Γ is imaginary, at 24i cm⁻¹.", "The remaining notes are on the crystal's structure and ground state.", "The crystal lies 27 meV per atom above another structure of this formula, one from the Materials Project in space group P-3m1.", "In r²SCAN+rVV10, a gap as narrow as this crystal's is often half the real one, or less."]}, "run_times": {"this_property": ["HSE06 single point (6 atoms, 98 k-points): 8 s on 16 vCPUs (AMD EPYC).", "HSE06 DFPT permittivity and Born charges with their ground state (6 atoms, 98 k-points, 2,400-point k-mesh for the field's response in a reduced basis, 6,272-point k-mesh for the sum of the electric susceptibility, 16-point k-mesh for the exact exchange in that response): 6.8 min on 32 vCPUs (AMD EPYC).", "Together these used 3.7 vCPU-hours."]}}